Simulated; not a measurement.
{"series": "Al(CH3)2Cl* + Ti(CH3)Cl3* → Al(CH3)2Cl2* + Ti(CH3)Cl2*, on the clean faces of conductors", "what_changes": "the face", "about": "These values are gathered from the members' own records, and the series may have further members that aren't given here. A pair of members is compared in the methods that have both. The methods disagree on it if two put it in opposite orders, each by more than any stated margin, and it's otherwise too close to tell if one is within that margin. Signs are counted likewise. A percentage is null where the mean size is within the margin. Agreement between methods doesn't show that they're right.", "quantities": [{"quantity": "the reaction's energy, in eV", "methods_and_checks": ["Plane-wave PAW DFT. rev-vdW-DF2 made the structures and vibrations, from starts that learned potentials proposed, and r²SCAN+rVV10, optB88-vdW and RPBE are single points on those structures. optB88-vdW is close kin to rev-vdW-DF2, so their agreement shows little, and RPBE has no dispersion, so it binds large fragments too weakly. A star marks what is adsorbed. Each fragment is alone in its cell on a clean face, where a film that grows is crowded and rough. Energies are electronic, with no zero-point energy unless they say so. Against 9 binding energies of H, O and small molecules on Ru, Rh and Ir, derived from measurements, the mean absolute error was 0.33 eV (29% of the mean size) in rev-vdW-DF2, 0.49 (43%) in r²SCAN+rVV10, 0.33 (29%) in optB88-vdW and 0.29 (25%) in RPBE. In rev-vdW-DF2, all of them were too strong. RPBE's error is mostly that of NH₃ and two alkanes, which it binds too weakly or not at all. In rev-vdW-DF2, 7 differences between them of over 0.2 eV (0.61 on average) were 25% off, and 100% had the right sign. So rev-vdW-DF2 missed our pass mark (0.2 eV and 25%, with differences under 50% off and 85% right in sign). Trends between faces are barely tested. No measured case had a halogen, a precursor or a large ligand, or was on Mo or a compound. In all 26 whole reactions that were checked against tabulated enthalpies (of metal halides, carbonyls and RuO₄), all four methods put the way from the gaseous precursor to the film too far uphill, by a mean 1.6 to 1.9 eV a molecule (47% to 57% of the mean size). Their spread doesn't show this error, and how it's shared among the steps is unknown."], "members": [{"member": "Al₃Ti(110)", "note": "Ti(CH3)Cl2* has a moment in r²SCAN+rVV10 that differs from rev-vdW-DF2's by over 2 μB, so that energy may include the slab's own magnetism.", "rev-vdW-DF2": 0.27, "r²SCAN+rVV10": 0.17, "optB88-vdW": 0.14, "RPBE": -0.14}, {"member": "γ-TiAl(110)", "note": "Ti(CH3)Cl2* has a moment, but r²SCAN+rVV10 would make the whole slab a magnet. So that method ran without spin, and its energy includes rev-vdW-DF2's change with spin, of -0.01 eV. Ti(CH3)Cl2* has a moment in RPBE that differs from rev-vdW-DF2's by over 2 μB, so that energy may include the slab's own magnetism.", "rev-vdW-DF2": 0.5, "r²SCAN+rVV10": 0.68, "optB88-vdW": 0.37, "RPBE": 0.13}], "agreement": {"margin": 0.05, "all methods but RPBE": {"on_each_member's_sign": {"agree": 2, "disagree": 0}, "on_each_pair's_order": {"agree": 1, "disagree": 0}}, "all methods": {"on_each_member's_sign": {"agree": 1, "disagree": 1}, "on_each_pair's_order": {"agree": 1, "disagree": 0}}, "r²SCAN+rVV10 against rev-vdW-DF2": {"on_each_member's_sign": {"agree": 2, "disagree": 0}, "on_each_pair's_order": {"agree": 1, "disagree": 0}, "mean_difference": 0.04, "mean_absolute_difference_as_percent_of_the_mean_size": 36.4, "mean_absolute_difference_in_changes_between_members_as_percent_of_their_mean_size": 121.7}, "optB88-vdW against rev-vdW-DF2": {"on_each_member's_sign": {"agree": 2, "disagree": 0}, "on_each_pair's_order": {"agree": 1, "disagree": 0}, "mean_difference": -0.13, "mean_absolute_difference_as_percent_of_the_mean_size": 33.8, "mean_absolute_difference_in_changes_between_members_as_percent_of_their_mean_size": 0.0}, "RPBE against rev-vdW-DF2": {"on_each_member's_sign": {"agree": 1, "disagree": 1}, "on_each_pair's_order": {"agree": 1, "disagree": 0}, "mean_difference": -0.39, "mean_absolute_difference_as_percent_of_the_mean_size": 101.3, "mean_absolute_difference_in_changes_between_members_as_percent_of_their_mean_size": 17.4}}}, {"quantity": "the barrier, as the rise from the reactants to the highest of them, the top and the products, in eV", "methods_and_checks": ["Plane-wave PAW DFT. rev-vdW-DF2 made the structures and vibrations, from starts that learned potentials proposed, and r²SCAN+rVV10, optB88-vdW and RPBE are single points on those structures. optB88-vdW is close kin to rev-vdW-DF2, so their agreement shows little, and RPBE has no dispersion, so it binds large fragments too weakly. A star marks what is adsorbed. Each fragment is alone in its cell on a clean face, where a film that grows is crowded and rough. Energies are electronic, with no zero-point energy unless they say so. Against 15 barriers of small molecules on Ru, Rh, Ir and NiAl, derived from measurements (three are those of functionals that match molecular beams, one of them RPBE), the mean absolute error was 0.41 eV (46% of the mean size) in rev-vdW-DF2, 0.50 (55%) in r²SCAN+rVV10, 0.35 (39%) in optB88-vdW and 0.16 (18%) in RPBE. On average rev-vdW-DF2 put the 7 from the gas 0.56 eV (77%) too low, the 5 splittings on the surface 0.29 eV (31%) too low and the 3 recombinations 0.28 eV (22%) too high. In rev-vdW-DF2, 29 differences between them of over 0.2 eV (0.87 on average) were 58% off, and 86% had the right sign. So rev-vdW-DF2 missed our pass mark (0.2 eV and 25%, with differences under 50% off and 85% right in sign). RPBE met it. Trends between faces are barely tested. No measured case had a halogen, a precursor or a large ligand, or was on Mo or a silicide. In all 26 whole reactions that were checked against tabulated enthalpies (of metal halides, carbonyls and RuO₄), all four methods put the way from the gaseous precursor to the film too far uphill, by a mean 1.6 to 1.9 eV a molecule (47% to 57% of the mean size). Their spread doesn't show this error, and how it's shared among the steps is unknown."], "members": [{"member": "Al₃Ti(110)", "note": "Further bonds part past its top. Ti(CH3)Cl2* has a moment in r²SCAN+rVV10 that differs from rev-vdW-DF2's by over 2 μB, so that energy may include the slab's own magnetism. The top has a moment in r²SCAN+rVV10 that differs from rev-vdW-DF2's by over 2 μB, so that energy may include the slab's own magnetism.", "rev-vdW-DF2": 0.73, "r²SCAN+rVV10": 0.68, "optB88-vdW": 0.7, "RPBE": 0.88}, {"member": "γ-TiAl(110)", "note": "Ti(CH3)Cl2* has a moment, but r²SCAN+rVV10 would make the whole slab a magnet. So that method ran without spin, and its energy includes rev-vdW-DF2's change with spin, of -0.01 eV. Ti(CH3)Cl2* has a moment in RPBE that differs from rev-vdW-DF2's by over 2 μB, so that energy may include the slab's own magnetism. ", "rev-vdW-DF2": 0.86, "r²SCAN+rVV10": 1.06, "optB88-vdW": 0.72, "RPBE": 0.69}], "agreement": {"margin": 0.05, "all methods but RPBE": {"on_each_member's_sign": {"agree": 2, "disagree": 0}, "on_each_pair's_order": {"agree": 0, "disagree": 0, "too_close_to_tell": 1}}, "all methods": {"on_each_member's_sign": {"agree": 2, "disagree": 0}, "on_each_pair's_order": {"agree": 0, "disagree": 1}}, "r²SCAN+rVV10 against rev-vdW-DF2": {"on_each_member's_sign": {"agree": 2, "disagree": 0}, "on_each_pair's_order": {"agree": 1, "disagree": 0}, "mean_difference": 0.075, "mean_absolute_difference_as_percent_of_the_mean_size": 15.7, "mean_absolute_difference_in_changes_between_members_as_percent_of_their_mean_size": 192.3}, "optB88-vdW against rev-vdW-DF2": {"on_each_member's_sign": {"agree": 2, "disagree": 0}, "on_each_pair's_order": {"agree": 0, "disagree": 0, "too_close_to_tell": 1}, "mean_difference": -0.085, "mean_absolute_difference_as_percent_of_the_mean_size": 10.7, "mean_absolute_difference_in_changes_between_members_as_percent_of_their_mean_size": 84.6}, "RPBE against rev-vdW-DF2": {"on_each_member's_sign": {"agree": 2, "disagree": 0}, "on_each_pair's_order": {"agree": 0, "disagree": 1}, "mean_difference": -0.01, "mean_absolute_difference_as_percent_of_the_mean_size": 20.1, "mean_absolute_difference_in_changes_between_members_as_percent_of_their_mean_size": 246.2}}}]}